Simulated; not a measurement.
{"fragment": "SiIN(C(CH3)(NCH3))(CH3)", "formula": "SiC4H9N2I", "face": "IrSi(011)", "about": "Part of a network of reactions for the thermal atomic layer deposition of IrSi on itself. The slab was cut from the crystal at rev-vdW-DF2's lattice (a = 5.556, b = 3.295, c = 6.265 Å), and is 7.4 Å thick, with its lowest 50% of atoms held and Si outermost. In rev-vdW-DF2 it had the lowest surface energy, by only 1 to 3%, of 38 endings of 9 low-index faces that aren't polar, each in its smallest cell, at chemical potentials midway between those of the film's equilibria with its two neighbouring solids. In rev-vdW-DF2's tests of this slab with Cl, CO and an adatom, a finer k-mesh than the energies' moved an energy of adsorption by up to 0.03 eV (1.6%), and more held layers by 0.07 eV (4.1%), where the percentages are of those energies' mean size.", "method": "Plane-wave PAW DFT. rev-vdW-DF2 made the structures and vibrations, from starts that learned potentials proposed, and r²SCAN+rVV10, optB88-vdW and RPBE are single points on those structures. optB88-vdW is close kin to rev-vdW-DF2, so their agreement shows little, and RPBE has no dispersion, so it binds large fragments too weakly. A star marks what is adsorbed. Each fragment is alone in its cell on a clean face, where a film that grows is crowded and rough. Energies are electronic, with no zero-point energy unless they say so. The slab is Ir48Si48, with its lowest 48 atoms held, in a cell of 1.57 nm² by 25 Å, with a dipole correction. Its k-mesh is 2×2 shifted for structures and 2×2 shifted for energies, which are extrapolated from a Gaussian smearing of 0.2 eV. Each energy had a search for lower electronic states. rev-vdW-DF2's also tested for a magnet, and the other methods have spin only where it found one. Free molecules and solids were relaxed in rev-vdW-DF2 too, in cells and meshes of their own, and each method has one cutoff for them and the slab. Atoms count as bonded within 1.22 times the sum of their covalent radii plus 0.1 Å, and hollows of different stacking aren't told apart. Wavenumbers are with the slab held still, so by the reduced mass the stretch of a bond to one of its atoms is too low, by up to about half where that atom is much the lighter.", "search": "The learned potential PET-MAD relaxed 112 starts, which were made by docking it at random sites. It then tried 96 changes to the lowest. Another learned potential relaxed 144 more starts. DFT relaxed 5 of the proposed structures.", "known_errors": ["Against 9 binding energies of H, O and small molecules on Ru, Rh and Ir, derived from measurements, the mean absolute error was 0.33 eV (29% of the mean size) in rev-vdW-DF2, 0.49 (43%) in r²SCAN+rVV10, 0.33 (29%) in optB88-vdW and 0.29 (25%) in RPBE. In rev-vdW-DF2, all of them were too strong. RPBE's error is mostly that of NH₃ and two alkanes, which it binds too weakly or not at all. In rev-vdW-DF2, 7 differences between them of over 0.2 eV (0.61 on average) were 25% off, and 100% had the right sign. So rev-vdW-DF2 missed our pass mark (0.2 eV and 25%, with differences under 50% off and 85% right in sign). Trends between faces are barely tested. No measured case had a halogen, a precursor or a large ligand, or was on Mo or a compound.", "A random 75 early fragments were searched again, about three times as hard and from another seed. In rev-vdW-DF2 that found a state over 0.1 eV lower (3% of a mean formation energy) in 6 of them, by at most 0.8 eV. The larger ones among them had had about 50 to 65 starts on PET-MAD, where later ones have 112."], "first_starts_that_became_something_else_on_PET-MAD": {"SiN(C(CH3)(NCH3))(CH3)* + I*": 13, "[CH3][N]1[C]2([CH3])[N]([CH3])[Si]12[I]*": 8, "[CH3][N]1[Si]2[N]([CH3])[C]12[CH3]* + I*": 4, "CH3CNCH3* + SiINCH3*": 3, "others": 2}, "formation_energy_eV": {"reaction": "4 CH4(g) + 2 NH3(g) + SiH4(g) + HI(g) → SiIN(C(CH3)(NCH3))(CH3)* + 9 H2(g)", "rev-vdW-DF2": 0.03, "r²SCAN+rVV10": 0.2, "optB88-vdW": -0.03, "RPBE": 2.66, "range": "2.69 eV, 368% of their mean size (0.23 eV without RPBE)", "signs": "too near zero to tell"}, "in_rev-vdW-DF2": {"bonded": "N to 1 Si; Si to 2 Ir", "bonds_to_the_slab_Å": {"N5–Si(s)": [1.86], "Si16–Ir(s)": [2.31, 2.32]}, "own_bonds_Å": {"C1–N5": 1.47, "N5–C6": 1.33, "C6–C7": 1.5, "C6–N11": 1.34, "N11–C12": 1.47, "N11–Si16": 1.83, "Si16–I17": 2.53}, "bader_charge_e": 0.48, "bader_charges_e": {"C1": 0.31, "N5": -1.4, "C6": 1.04, "C7": 0.02, "N11": -1.41, "C12": 0.32, "Si16": 1.8, "I17": -0.5}, "work_function_eV": {"clean": 4.95, "with_it": 3.94}, "d_band_centre_of_the_bonded_atoms_when_clean_eV": -2.11, "largest_move_of_a_slab_atom_Å": 0.23, "poses_and_their_eV_above_it_on_the_structures_mesh": [["N to 1 Si; Si to 2 Ir", 0.0], ["N to 1 Si; Si to 2 Ir", 0.03], ["N to 1 Si; Si to 2 Ir; I to 1 Si", 0.12]], "structure_Å": "C1 0.00 0.00 2.59; H2 -0.32 0.81 1.92; H3 0.18 0.42 3.58; H4 -0.82 -0.74 2.62; N5 1.24 -0.57 2.04; C6 2.06 -1.27 2.82; C7 1.60 -1.84 4.13; H8 1.79 -2.92 4.14; H9 2.17 -1.40 4.96; H10 0.54 -1.68 4.29; N11 3.32 -1.50 2.41; C12 4.15 -2.47 3.14; H13 5.15 -2.48 2.69; H14 3.73 -3.48 3.04; H15 4.25 -2.20 4.20; Si16 4.24 -0.39 1.28; I17 5.33 1.07 3.04; Si(s) 1.41 -0.56 0.19; Ir(s) 3.40 0.58 -0.64; Ir(s) 5.47 -1.34 -0.44"}, "run_times": ["a search for a fragment's poses with the learned potential PET-MAD (113 atoms): 1,057 s on 16 vCPUs (AMD EPYC).", "relaxations with a learned potential, and not DFT (113 atoms): 47 s on one shared H100.", "rev-vdW-DF2 relaxation of a slab, 6 runs (96 to 113 atoms): 55 to 431 s each on 16 vCPUs (AMD EPYC, Intel Xeon).", "rev-vdW-DF2 single point on a slab, with a search for lower electronic states, 3 runs (96 to 113 atoms): 29 to 851 s each on 16 vCPUs (AMD EPYC, Intel Xeon).", "r²SCAN+rVV10 single point on a slab, with a search for lower electronic states, 2 runs (96 to 113 atoms): 116 to 382 s each on 16 vCPUs (AMD EPYC, Intel Xeon).", "optB88-vdW single point on a slab, with a search for lower electronic states, 2 runs (96 to 113 atoms): 31 to 99 s each on 16 vCPUs (AMD EPYC, Intel Xeon).", "RPBE single point on a slab, with a search for lower electronic states, 2 runs (96 to 113 atoms): 21 to 38 s each on 16 vCPUs (AMD EPYC).", "rev-vdW-DF2 force constants of an adsorbate by finite differences in the DFT code, 3 runs (113 atoms): 669 to 1,806 s each on 16 vCPUs (AMD EPYC, Intel Xeon)."]}